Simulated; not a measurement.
{"formula": "Ba2GaHP4O14", "space_group": "P-1", "property": "Bader charges", "method": {"name": "r²SCAN, with Bader's analysis of the density", "program": "our DFT code", "known_error": "In our tests on over 100 crystals, our DFT code's and VASP's mean charges of an element differed by 0.01 e in the median, and by about 0.3 e at most, in perchlorates, where our DFT code's match a calculation with all the electrons."}, "notes": ["Sites are numbered by element in the order of the structure's list, and are given only where an element's atoms differ by 0.05 e or more.", "A Bader charge is not an oxidation state: in a salt it's usually smaller, and in an alloy it also counts how the atoms share the space.", "Our own script averages the atoms' charges, and gives any maximum of the density on a bond between two like atoms of a non-metal or metalloid to those atoms.", "The remaining notes are on the crystal's structure and ground state.", "The gap in r²SCAN is typically 20 to 30% too narrow, by our tests."], "structure": {"cell": {"a": 4.796, "b": 7.635, "c": 8.546, "alpha": 107.99, "beta": 97.06, "gamma": 106.26}, "sites": [["Ba", "2i", 0.1582, 0.4728, 0.7411], ["Ga", "1a", 0, 0, 0], ["H", "1b", 0, 0, 0.5], ["P", "2i", 0.3757, 0.1698, 0.375], ["P", "2i", 0.4491, 0.8165, 0.1383], ["O", "2i", 0.1546, 0.1482, 0.4888], ["O", "2i", 0.2235, 0.1316, 0.8682], ["O", "2i", 0.2552, 0.2031, 0.2158], ["O", "2i", 0.2559, 0.8387, 0.9945], ["O", "2i", 0.3317, 0.671, 0.5304], ["O", "2i", 0.3357, 0.6119, 0.1401], ["O", "2i", 0.4176, 0.9586, 0.3131]], "relaxed_in": "r²SCAN", "starting_structure": "a measured one from the Crystallography Open Database"}, "values": {"mean_charges_e": {"Ba": 1.71, "Ga": 2.12, "H": 0.68, "P": 3.88, "O": -1.55}, "charges_of_unlike_sites_e": {"O1": -1.52, "O2": -1.53, "O3": -1.53, "O4": -1.54, "O5": -1.57, "O6": -1.57, "O7": -1.61}, "mean_basin_volumes_Å3": {"Ba": 24.4, "Ga": 6.7, "H": 1.1, "P": 2.8, "O": 15.0}}, "ground_state": {"method": "r²SCAN", "program": "our DFT code", "energy_above_hull_meV_per_atom": 0, "magnetic_order": "none"}, "run_times": {"this_property": ["Our DFT code, r²SCAN single point with Bader charges (22 atoms, 160 k-points): 23 s on 16 vCPUs (AMD EPYC)."]}}